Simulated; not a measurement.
{"series": "Interstitial Ge at the 30° Shockley partial in diamond-cubic elements", "what_changes": "the host", "about": "These values are gathered from the members' own records, and the series may have further members that aren't given here. A pair of members is compared in the methods that have both. The methods disagree on it if two put it in opposite orders, each by more than any stated margin, and it's otherwise too close to tell if one is within that margin. Signs are counted likewise. A percentage is null where the mean size is within the margin. Agreement between methods doesn't show that they're right.", "quantities": [{"quantity": "the binding energy at the best place found, with the Fermi level at mid-gap unless a note says otherwise, in eV (positive for attraction)", "methods_and_checks": ["Plane-wave PAW DFT, on periodic arrays of dislocations 1 to 4 nm apart. r²SCAN relaxed the structures, and the other methods are single points. This kind of calculation missed its small check against measurements. In Si, r²SCAN binds neutral O 44% and neutral B 90% more strongly than measured, and neutral Au 53% more weakly, though measurements average over sites. A weaker check of sites, mostly against images of nitride alloys, passed with 9 of 10: in eight cases in GaN, AlN and diamond (four from one experiment) r²SCAN puts the solute on the observed side of the core, as its size alone would, and in GaN it picks the dislocation that gathers more Al, but not the one that gathers more Mg. Binding energies in other hosts, and the charge levels, are unchecked."], "members": [{"member": "Si", "note": "Its charge is 0 at the core and +2 in the perfect crystal.", "r²SCAN": 1.7, "HSE06": 1.64, "dielectric-dependent r²SCAN hybrid": 1.69}, {"member": "Ge", "note": "Its record lists doubts.", "r²SCAN": 1.69, "HSE06": 1.63, "dielectric-dependent r²SCAN hybrid": 1.7}], "agreement": {"margin": 0.03, "all methods": {"on_each_member's_sign": {"agree": 2, "disagree": 0}, "on_each_pair's_order": {"agree": 0, "disagree": 0, "too_close_to_tell": 1}}, "HSE06 against r²SCAN": {"on_each_member's_sign": {"agree": 2, "disagree": 0}, "on_each_pair's_order": {"agree": 0, "disagree": 0, "too_close_to_tell": 1}, "mean_difference": -0.06, "mean_absolute_difference_as_percent_of_the_mean_size": 3.5, "mean_absolute_difference_in_changes_between_members_as_percent_of_their_mean_size": null}, "dielectric-dependent r²SCAN hybrid against r²SCAN": {"on_each_member's_sign": {"agree": 2, "disagree": 0}, "on_each_pair's_order": {"agree": 0, "disagree": 0, "too_close_to_tell": 1}, "mean_difference": 0.0, "mean_absolute_difference_as_percent_of_the_mean_size": 0.6, "mean_absolute_difference_in_changes_between_members_as_percent_of_their_mean_size": null}}}]}